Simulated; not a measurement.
{"material": "BePd on AlN(0001)", "family": "contacts to nitride semiconductors", "design": {"semiconductor": "AlN", "face": "(0001)", "contact": "BePd"}, "name": "BePd on AlN(0001)", "semiconductor": "AlN", "semiconductor_face": "(0001)", "contact": "BePd", "contact_structure": "relaxed from COD 9008808", "contact_space_group": "Pm-3m", "spin": "none, so any magnetic order is left out", "terminating_element": null, "segregated_element": null, "method": "Periodic cells of alternating semiconductor and contact, each with two interfaces and its own orientation of the contact, which takes the strain. The learned potential PET-MAD chose each cell's endings and arrangement. Our DFT code then relaxed all but the semiconductor's middle in r²SCAN (PAW, 480 eV). A barrier joins r²SCAN's Fermi level to the bulk's HSE06 band edges through the electrostatic potential in that middle, with spin–orbit coupling in the valence edge. It is the named face's, and the interface energy is the mean of that face's and the opposite one's. The interface energy is against the bulk semiconductor and the strained contact, whose strain energy is the learned potential's, at the chemical potentials given, which are in the middle of any range that is left free, and against the pure element for any added atoms. That with no reservoir has each cell at the potentials that favour it least, of those that the two crystals allow. A relaxation has settled once its forces are under 0.12 eV/Å and the next step promises under 0.03 eV, or once they are under 0.35 eV/Å and two steps have gained under 0.03 eV.", "check_against_measurements": {"summary": "This method failed its comparison with measurements on such contacts. Against published electron barriers of 13 contacts on GaN and AlN, it was 1.16 eV off (root mean square), though studies of n-type and p-type layers differ by more than that among themselves. Within one study, the difference between two contacts was 1.00 eV off, which is worse than the 0.42 eV of predicting none. AlGaN₂, BN, most compounds and interface energies are unchecked. That comparison came before the search was made to favour stoichiometric faces, and a rerun of most of its cases was still worse than predicting none. The calculated gaps of GaN and AlN are 3.15 and 5.61 eV, against a measured 3.43 (Liu et al., MRS Proceedings) and 6.02 (Physical Review B 82, 075208, 2010). So these values are this method's, and aren't known to be a real contact's.", "properties": {}}, "notes": ["on this polar face the barrier is rough, as the potential's slope in the semiconductor's middle is followed in a straight line to the face", "every interface is clean and at 0 K; the search lets the outer 3 to 4 Å of each crystal mix, which for a reactive metal can take up most or all of the contact, as that may be only 11 Å thick", "the search is short and can miss the lowest arrangement, and the barriers have no image lowering or band bending", "the k-mesh is shifted to leave out the zone's centre, so states at a band's very edge aren't sampled; a negative barrier means that the Fermi level lies in the band, and its size is rough", "VASP supplied the band edges' small steps from the k-mesh to the true extrema, and the spin–orbit shift", "in choosing the cells, any more or less N than a stoichiometric face has was priced at whichever end of the semiconductor's range of chemical potentials favours it least", "the search could add or remove outer atoms, so the element that meets the contact needn't be the one that usually ends this face"], "electron_barrier_eV": 3.1, "hole_barrier_eV": 2.51, "hse06_band_gap_eV": 5.61, "interface_energy_J_per_m2": 1.11, "interface_energy_with_no_reservoir_J_per_m2": 1.18, "values_are": "means over the cells", "cells_without_a_result": 0, "barrier_standard_error_eV": 0.16, "barrier_standard_error_is": "from the 0.27 eV by which such a contact's cells usually scatter", "chemical_potentials_against_the_elements_eV": {"Al": -1.63, "N": -1.63, "Be": -0.58, "Pd": -0.58}, "cells": [{"contact_face": "(100)", "contact_strains_percent": [-0.6, -4.4], "area_angstrom2": 75.2, "formula": "Al81Be49N81Pd50", "electron_barrier_eV": 3.17, "hole_barrier_eV": 2.44, "interface_energy_J_per_m2": 1.13, "rough_electron_barrier_at_the_opposite_face_eV": 2.59, "k_mesh": [6, 2, 1], "largest_force_eV_per_angstrom": 0.009, "relaxation_settled": true, "thickest_mixed_layer_angstrom": 0.0, "contact_atoms": 99, "contact_atoms_over_3.6_angstrom_from_the_semiconductors": 70, "structure_from_the_learned_potential": {"lattice_angstrom": [[0.0, 5.38, 0.0], [-13.977, -2.69, 0.0], [5.263, -0.865, 37.669]], "species": ["Be", "Be", "Be", "Be", "Be", "Be", "Be", "Be", "Be", "Be", "Pd", "Pd", "Pd", "Pd", "Pd", "Pd", "Pd", "Pd", "Pd", "Pd", "Be", "Be", "Be", "Be", "Be", "Be", "Be", "Be", "Be", "N", "N", "N", "N", "N", "N", "N", "N", "N", "Al", "Al", "Al", "Al", "Al", "Al", "Al", "Al", "Al", "N", "N", "N", "N", "N", "N", "N", "N", "N", "Al", "Al", "Al", "Al", "Al", "Al", "Al", "Al", "Al", "N", "N", "N", "N", "N", "N", "N", "N", "N", "Al", "Al", "Al", "Al", "Al", "Al", "Al", "Al", "Al", "N", "N", "N", "N", "N", "N", "N", "N", "N", "Al", "Al", "Al", "Al", "Al", "Al", "Al", "Al", "Al", "N", "N", "N", "N", "N", "N", "N", "N", "N", "Al", "Al", "Al", "Al", "Al", "Al", "Al", "Al", "Al", "N", "N", "N", "N", "N", "N", "N", "N", "N", "Al", "Al", "Al", "Al", "Al", "Al", "Al", "Al", "Al", "N", "N", "N", "N", "N", "N", "N", "N", "N", "Al", "Al", "Al", "Al", "Al", "Al", "Al", "Al", "Al", "N", "N", "N", "N", "N", "N", "N", "N", "N", "Al", "Al", "Al", "Al", "Al", "Al", "Al", "Al", "Al", "N", "N", "N", "N", "N", "N", "N", "N", "N", "Al", "Al", "Al", "Al", "Al", "Al", "Al", "Al", "Al", "Pd", "Pd", "Pd", "Pd", "Pd", "Pd", "Pd", "Pd", "Pd", "Pd", "Be", "Be", "Be", "Be", "Be", "Be", "Be", "Be", "Be", "Be", "Pd", "Pd", "Pd", "Pd", "Pd", "Pd", "Pd", "Pd", "Pd", "Pd", "Be", "Be", "Be", "Be", "Be", "Be", "Be", "Be", "Be", "Be", "Pd", "Pd", "Pd", "Pd", "Pd", "Pd", "Pd", "Pd", "Pd", "Pd", "Be", "Be", "Be", "Be", "Be", "Be", "Be", "Be", "Be", "Be", "Pd", "Pd", "Pd", "Pd", "Pd", "Pd", "Pd", "Pd", "Pd", "Pd"], "cartesian_positions_angstrom": [[-9.323, 0.011, -14.934], [-12.113, 0.016, -14.923], [-6.533, 0.016, -14.921], [-0.924, 2.711, -14.889], [-3.746, 0.023, -14.888], [-12.135, 2.71, -14.882], [-9.322, 2.71, -14.886], [-6.509, 2.71, -14.881], [-3.701, 2.712, -14.873], [-0.968, 0.023, -14.873], [-10.729, 1.34, -13.492], [-7.919, 1.34, -13.491], [-10.734, -1.31, -13.476], [-7.91, -1.31, -13.476], [-13.527, 1.351, -13.46], [-5.121, 1.352, -13.457], [-13.542, -1.309, -13.453], [-5.103, 4.071, -13.451], [-2.325, 4.061, -13.431], [-2.346, 1.372, -13.431], [-9.323, 0.011, -11.935], [-12.255, 0.01, -11.924], [-6.391, 0.01, -11.923], [-1.233, 2.706, -11.892], [-3.431, 0.017, -11.891], [-4.387, 2.7, -11.824], [-0.259, 0.009, -11.822], [-10.944, 2.686, -11.765], [-7.683, 2.686, -11.765], [-9.318, 0.004, -10.294], [-6.238, 0.002, -10.294], [-12.399, 0.002, -10.292], [-1.507, 2.688, -10.286], [-3.152, -0.002, -10.287], [-4.616, 2.687, -10.247], [-0.041, -0.003, -10.244], [-10.885, 2.687, -10.202], [-7.748, 2.687, -10.202], [-1.595, 4.474, -9.671], [-3.064, 1.783, -9.671], [-4.69, -0.897, -9.667], [-13.946, -0.896, -9.666], [-6.18, 1.782, -9.661], [-7.777, -0.886, -9.661], [-10.86, -0.886, -9.661], [-12.453, 1.782, -9.66], [-9.317, 1.78, -9.651], [-1.567, 4.478, -7.785], [-3.092, 1.789, -7.785], [-4.668, -0.896, -7.781], [-13.966, -0.896, -7.78], [-6.2, 1.789, -7.778], [-12.434, 1.789, -7.778], [-7.768, -0.891, -7.776], [-10.868, -0.892, -7.776], [-9.317, 1.788, -7.772], [-10.875, 2.689, -7.173], [-7.76, 2.69, -7.173], [-4.65, 2.688, -7.172], [-0.01, -0.002, -7.172], [-3.112, -0.002, -7.168], [-1.546, 2.688, -7.167], [-6.215, -0.0, -7.16], [-12.421, -0.0, -7.159], [-9.318, -0.0, -7.155], [-12.424, -0.001, -5.274], [-9.318, -0.001, -5.271], [-10.873, 2.689, -5.282], [-6.212, -0.001, -5.274], [-7.763, 2.689, -5.282], [-3.108, -0.001, -5.28], [-4.655, 2.689, -5.282], [-0.004, -0.001, -5.282], [-1.551, 2.689, -5.279], [-0.0, 1.791, -4.673], [-10.871, -0.898, -4.672], [-12.425, 1.794, -4.675], [-7.764, -0.899, -4.672], [-9.318, 1.794, -4.675], [-4.659, 4.481, -4.673], [-6.21, 1.794, -4.675], [-1.554, 4.482, -4.674], [-3.105, 1.792, -4.674], [0.0, 1.793, -2.781], [-10.871, -0.897, -2.781], [-12.424, 1.793, -2.781], [-7.765, -0.897, -2.781], [-9.318, 1.793, -2.781], [-4.659, 4.483, -2.781], [-6.212, 1.793, -2.781], [-1.553, 4.483, -2.781], [-3.106, 1.793, -2.781], [-12.424, 0.0, -2.193], [-9.318, 0.0, -2.193], [-10.871, 2.69, -2.193], [-6.212, 0.0, -2.193], [-7.765, 2.69, -2.193], [-3.106, 0.0, -2.193], [-4.659, 2.69, -2.193], [0.0, 0.0, -2.193], [-1.553, 2.69, -2.193], [-12.424, 0.0, -0.294], [-9.318, 0.0, -0.294], [-10.871, 2.69, -0.294], [-6.212, 0.0, -0.294], [-7.765, 2.69, -0.294], [-3.106, 0.0, -0.294], [-4.659, 2.69, -0.294], [0.0, 0.0, -0.294], [-1.553, 2.69, -0.294], [0.0, 1.793, 0.294], [-10.871, -0.897, 0.294], [-12.424, 1.793, 0.294], [-7.765, -0.897, 0.294], [-9.318, 1.793, 0.294], [-4.659, 4.483, 0.294], [-6.212, 1.793, 0.294], [-1.553, 4.483, 0.294], [-3.106, 1.793, 0.294], [0.0, 1.793, 2.193], [-10.871, -0.897, 2.193], [-12.424, 1.793, 2.193], [-7.765, -0.897, 2.193], [-9.318, 1.793, 2.193], [-4.659, 4.483, 2.193], [-6.212, 1.793, 2.193], [-1.553, 4.483, 2.193], [-3.106, 1.793, 2.193], [-12.424, 0.0, 2.781], [-9.318, 0.0, 2.781], [-10.871, 2.69, 2.781], [-6.212, 0.0, 2.781], [-7.765, 2.69, 2.781], [-3.106, 0.0, 2.781], [-4.659, 2.69, 2.781], [0.0, 0.0, 2.781], [-1.553, 2.69, 2.781], [-12.424, 0.0, 4.69], [-9.318, -0.0, 4.689], [-10.871, 2.691, 4.686], [-6.212, -0.0, 4.687], [-7.765, 2.69, 4.686], [-3.106, 0.0, 4.686], [-4.659, 2.689, 4.687], [0.0, 0.001, 4.686], [-1.552, 2.69, 4.689], [-0.0, 1.792, 5.269], [-10.871, -0.898, 5.268], [-12.424, 1.795, 5.265], [-7.765, -0.897, 5.266], [-9.319, 1.794, 5.264], [-4.658, 4.483, 5.264], [-6.213, 1.794, 5.264], [-1.552, 4.485, 5.265], [-3.106, 1.793, 5.266], [-1.551, 4.486, 7.175], [-9.32, 1.796, 7.174], [-4.656, -0.895, 7.175], [-12.424, 1.797, 7.175], [-6.213, 1.794, 7.175], [-7.764, -0.897, 7.179], [-3.107, 1.793, 7.18], [-10.87, -0.898, 7.184], [-0.0, 1.792, 7.184], [-1.555, 2.696, 7.742], [-12.423, 0.008, 7.742], [-9.315, 0.006, 7.741], [-4.662, 2.692, 7.741], [-6.209, 0.002, 7.742], [-7.767, 2.688, 7.747], [-3.103, -0.002, 7.749], [-13.976, 2.686, 7.756], [-10.872, 2.686, 7.754], [-12.424, 0.006, 9.664], [-1.556, 2.695, 9.665], [-9.316, 0.004, 9.665], [-4.662, 2.69, 9.666], [-6.211, -0.001, 9.667], [-7.766, 2.684, 9.676], [-3.107, -0.006, 9.679], [-10.872, 2.681, 9.687], [-0.001, 5.371, 9.689], [-0.004, 1.803, 10.25], [-10.869, -0.887, 10.252], [-3.112, 1.799, 10.267], [-7.762, -0.891, 10.269], [-6.215, 1.793, 10.295], [-4.659, 4.482, 10.302], [-9.321, 1.788, 10.332], [-1.553, 4.476, 10.338], [-12.425, 1.784, 10.351], [-13.849, 0.543, 12.555], [-11.048, 0.541, 12.554], [-2.642, 0.528, 12.556], [-5.44, 0.52, 12.558], [-8.27, 3.218, 12.557], [-8.245, 0.532, 12.561], [-13.833, -2.157, 12.558], [-11.056, 3.222, 12.557], [-5.473, 3.211, 12.562], [-2.672, 3.224, 12.565], [-12.446, -0.832, 13.911], [-1.273, 1.853, 13.916], [-9.642, -0.836, 13.916], [-4.076, 1.848, 13.929], [-6.838, -0.84, 13.93], [-6.872, 1.851, 13.94], [-4.045, 4.544, 13.945], [-9.662, 1.856, 13.949], [-1.257, 4.547, 13.953], [-12.448, 1.856, 13.954], [-13.842, 0.498, 15.476], [-11.049, 0.498, 15.474], [-8.256, 0.497, 15.478], [-2.658, 3.186, 15.481], [-5.462, 0.497, 15.481], [-5.452, 3.186, 15.481], [-2.666, 0.498, 15.481], [-8.248, 3.188, 15.478], [-11.046, 3.189, 15.476], [-13.845, -2.19, 15.478], [-12.445, -0.844, 16.911], [-1.262, 1.845, 16.914], [-4.059, 1.844, 16.915], [-6.857, 1.845, 16.911], [-9.651, 1.845, 16.906], [-12.445, 1.846, 16.904], [-1.262, 4.535, 16.907], [-4.06, 4.534, 16.91], [-6.857, -0.846, 16.911], [-9.652, -0.845, 16.91], [-13.841, 0.5, 18.382], [-2.66, 3.189, 18.383], [-5.459, 3.188, 18.382], [-8.255, 3.189, 18.381], [-11.048, 3.189, 18.379], [-13.84, -2.191, 18.38], [-2.66, 0.497, 18.381], [-5.459, 0.497, 18.381], [-8.256, 0.498, 18.381], [-11.048, 0.5, 18.38], [-12.443, -0.846, 19.833], [-1.258, 1.843, 19.829], [-4.059, 1.843, 19.826], [-6.861, 1.843, 19.83], [-9.654, 1.844, 19.833], [-12.441, 1.845, 19.837], [-1.256, 4.533, 19.838], [-4.059, 4.532, 19.835], [-6.863, -0.847, 19.837], [-9.656, -0.846, 19.836], [-13.84, 0.495, 21.284], [-2.66, 3.183, 21.276], [-5.459, 3.182, 21.275], [-8.257, 3.185, 21.283], [-11.048, 3.188, 21.286], [-13.839, -2.191, 21.281], [-2.66, 0.497, 21.271], [-5.46, 0.497, 21.27], [-8.258, 0.498, 21.28], [-11.049, 0.498, 21.286]]}, "structure_relaxed_in_r2scan": {"lattice_angstrom": [[0.0, 5.38, 0.0], [-13.977, -2.69, 0.0], [5.264, -0.869, 37.569]], "species": ["Be", "Be", "Be", "Be", "Be", "Be", "Be", "Be", "Be", "Be", "Pd", "Pd", "Pd", "Pd", "Pd", "Pd", "Pd", "Pd", "Pd", "Pd", "Be", "Be", "Be", "Be", "Be", "Be", "Be", "Be", "Be", "N", "N", "N", "N", "N", "N", "N", "N", "N", "Al", "Al", "Al", "Al", "Al", "Al", "Al", "Al", "Al", "N", "N", "N", "N", "N", "N", "N", "N", "N", "Al", "Al", "Al", "Al", "Al", "Al", "Al", "Al", "Al", "N", "N", "N", "N", "N", "N", "N", "N", "N", "Al", "Al", "Al", "Al", "Al", "Al", "Al", "Al", "Al", "N", "N", "N", "N", "N", "N", "N", "N", "N", "Al", "Al", "Al", "Al", "Al", "Al", "Al", "Al", "Al", "N", "N", "N", "N", "N", "N", "N", "N", "N", "Al", "Al", "Al", "Al", "Al", "Al", "Al", "Al", "Al", "N", "N", "N", "N", "N", "N", "N", "N", "N", "Al", "Al", "Al", "Al", "Al", "Al", "Al", "Al", "Al", "N", "N", "N", "N", "N", "N", "N", "N", "N", "Al", "Al", "Al", "Al", "Al", "Al", "Al", "Al", "Al", "N", "N", "N", "N", "N", "N", "N", "N", "N", "Al", "Al", "Al", "Al", "Al", "Al", "Al", "Al", "Al", "N", "N", "N", "N", "N", "N", "N", "N", "N", "Al", "Al", "Al", "Al", "Al", "Al", "Al", "Al", "Al", "Pd", "Pd", "Pd", "Pd", "Pd", "Pd", "Pd", "Pd", "Pd", "Pd", "Be", "Be", "Be", "Be", "Be", "Be", "Be", "Be", "Be", "Be", "Pd", "Pd", "Pd", "Pd", "Pd", "Pd", "Pd", "Pd", "Pd", "Pd", "Be", "Be", "Be", "Be", "Be", "Be", "Be", "Be", "Be", "Be", "Pd", "Pd", "Pd", "Pd", "Pd", "Pd", "Pd", "Pd", "Pd", "Pd", "Be", "Be", "Be", "Be", "Be", "Be", "Be", "Be", "Be", "Be", "Pd", "Pd", "Pd", "Pd", "Pd", "Pd", "Pd", "Pd", "Pd", "Pd"], "cartesian_positions_angstrom": [[-9.325, 0.022, -14.872], [-12.119, 0.023, -14.866], [-6.531, 0.025, -14.866], [-0.926, 2.716, -14.844], [-3.748, 0.029, -14.844], [-12.141, 2.717, -14.832], [-9.323, 2.716, -14.834], [-6.506, 2.716, -14.83], [-3.704, 2.717, -14.828], [-0.968, 0.028, -14.829], [-10.731, 1.352, -13.473], [-7.921, 1.353, -13.472], [-10.732, -1.303, -13.466], [-7.912, -1.302, -13.465], [-13.528, 1.36, -13.45], [-5.123, 1.36, -13.448], [-13.54, -1.304, -13.447], [-5.106, 4.077, -13.445], [-2.326, 4.065, -13.425], [-2.345, 1.375, -13.424], [-9.32, 0.006, -11.912], [-12.265, 0.006, -11.903], [-6.376, 0.012, -11.902], [-1.271, 2.707, -11.868], [-3.392, 0.024, -11.866], [-4.379, 2.711, -11.816], [-0.278, 0.028, -11.813], [-10.957, 2.709, -11.756], [-7.669, 2.707, -11.757], [-9.318, 0.003, -10.273], [-6.236, 0.001, -10.271], [-12.399, 0.0, -10.272], [-1.508, 2.687, -10.258], [-3.15, -0.002, -10.257], [-4.611, 2.688, -10.23], [-0.047, -0.002, -10.229], [-10.888, 2.69, -10.187], [-7.745, 2.69, -10.188], [-1.596, 4.472, -9.665], [-3.063, 1.783, -9.664], [-4.689, -0.897, -9.664], [-13.946, -0.896, -9.664], [-6.176, 1.782, -9.663], [-7.775, -0.881, -9.658], [-10.86, -0.881, -9.658], [-12.458, 1.782, -9.664], [-9.316, 1.782, -9.656], [-1.568, 4.479, -7.765], [-3.091, 1.789, -7.765], [-4.67, -0.897, -7.764], [-13.966, -0.896, -7.764], [-6.199, 1.79, -7.764], [-12.436, 1.79, -7.765], [-7.768, -0.891, -7.759], [-10.867, -0.89, -7.759], [-9.318, 1.79, -7.76], [-10.876, 2.69, -7.179], [-7.76, 2.69, -7.179], [-4.649, 2.688, -7.174], [-0.009, -0.002, -7.175], [-3.114, -0.002, -7.169], [-1.545, 2.688, -7.169], [-6.215, 0.001, -7.164], [-12.421, 0.001, -7.164], [-9.318, 0.002, -7.16], [-12.423, 0.0, -5.268], [-9.318, -0.0, -5.266], [-10.872, 2.689, -5.277], [-6.212, -0.0, -5.268], [-7.763, 2.69, -5.276], [-3.108, -0.0, -5.272], [-4.656, 2.689, -5.274], [-0.003, -0.0, -5.275], [-1.551, 2.689, -5.271], [0.001, 1.792, -4.679], [-10.871, -0.898, -4.678], [-12.425, 1.794, -4.68], [-7.765, -0.898, -4.678], [-9.318, 1.795, -4.681], [-4.659, 4.482, -4.678], [-6.211, 1.794, -4.68], [-1.554, 4.482, -4.679], [-3.105, 1.793, -4.679], [0.0, 1.793, -2.781], [-10.871, -0.897, -2.781], [-12.424, 1.793, -2.781], [-7.765, -0.897, -2.781], [-9.318, 1.793, -2.781], [-4.659, 4.483, -2.781], [-6.212, 1.793, -2.781], [-1.553, 4.483, -2.781], [-3.106, 1.793, -2.781], [-12.424, 0.0, -2.193], [-9.318, 0.0, -2.193], [-10.871, 2.69, -2.193], [-6.212, 0.0, -2.193], [-7.765, 2.69, -2.193], [-3.106, 0.0, -2.193], [-4.659, 2.69, -2.193], [0.0, 0.0, -2.193], [-1.553, 2.69, -2.193], [-12.424, 0.0, -0.294], [-9.318, 0.0, -0.294], [-10.871, 2.69, -0.294], [-6.212, 0.0, -0.294], [-7.765, 2.69, -0.294], [-3.106, 0.0, -0.294], [-4.659, 2.69, -0.294], [0.0, 0.0, -0.294], [-1.553, 2.69, -0.294], [0.0, 1.793, 0.294], [-10.871, -0.897, 0.294], [-12.424, 1.793, 0.294], [-7.765, -0.897, 0.294], [-9.318, 1.793, 0.294], [-4.659, 4.483, 0.294], [-6.212, 1.793, 0.294], [-1.553, 4.483, 0.294], [-3.106, 1.793, 0.294], [0.0, 1.793, 2.193], [-10.871, -0.897, 2.193], [-12.424, 1.793, 2.193], [-7.765, -0.897, 2.193], [-9.318, 1.793, 2.193], [-4.659, 4.483, 2.193], [-6.212, 1.793, 2.193], [-1.553, 4.483, 2.193], [-3.106, 1.793, 2.193], [-12.424, 0.0, 2.781], [-9.318, 0.0, 2.781], [-10.871, 2.69, 2.781], [-6.212, 0.0, 2.781], [-7.765, 2.69, 2.781], [-3.106, 0.0, 2.781], [-4.659, 2.69, 2.781], [0.0, 0.0, 2.781], [-1.553, 2.69, 2.781], [-12.424, 0.0, 4.681], [-9.318, 0.0, 4.681], [-10.871, 2.69, 4.678], [-6.212, 0.0, 4.68], [-7.765, 2.69, 4.679], [-3.106, 0.0, 4.679], [-4.66, 2.69, 4.68], [-0.0, 0.0, 4.678], [-1.554, 2.69, 4.681], [-0.001, 1.792, 5.273], [-10.87, -0.898, 5.273], [-12.424, 1.795, 5.272], [-7.764, -0.897, 5.273], [-9.319, 1.795, 5.272], [-4.658, 4.484, 5.273], [-6.213, 1.794, 5.273], [-1.553, 4.484, 5.272], [-3.107, 1.792, 5.273], [-1.552, 4.486, 7.17], [-9.32, 1.796, 7.17], [-4.657, -0.896, 7.172], [-12.424, 1.796, 7.169], [-6.215, 1.794, 7.172], [-7.763, -0.898, 7.173], [-3.108, 1.792, 7.173], [-10.87, -0.899, 7.173], [-0.001, 1.79, 7.172], [-1.555, 2.693, 7.757], [-12.424, 0.004, 7.755], [-9.317, 0.003, 7.758], [-4.662, 2.691, 7.763], [-6.21, 0.001, 7.764], [-7.768, 2.689, 7.769], [-3.104, -0.002, 7.77], [-13.976, 2.686, 7.772], [-10.872, 2.687, 7.772], [-12.424, 0.001, 9.649], [-1.552, 2.689, 9.652], [-9.32, -0.0, 9.654], [-4.657, 2.686, 9.664], [-6.214, -0.004, 9.666], [-7.765, 2.684, 9.675], [-3.107, -0.008, 9.677], [-10.871, 2.681, 9.682], [-0.0, 5.37, 9.683], [0.001, 1.807, 10.27], [-10.873, -0.882, 10.271], [-3.103, 1.802, 10.286], [-7.768, -0.889, 10.29], [-6.211, 1.792, 10.312], [-4.66, 4.48, 10.316], [-9.319, 1.782, 10.337], [-1.552, 4.47, 10.34], [-12.424, 1.777, 10.348], [-13.846, 0.542, 12.57], [-11.042, 0.541, 12.572], [-2.651, 0.528, 12.58], [-5.443, 0.529, 12.584], [-8.265, 3.217, 12.578], [-8.241, 0.534, 12.58], [-13.841, -2.161, 12.573], [-11.054, 3.218, 12.571], [-5.472, 3.219, 12.583], [-2.672, 3.226, 12.578], [-12.445, -0.839, 13.899], [-1.269, 1.852, 13.906], [-9.645, -0.841, 13.908], [-4.068, 1.851, 13.923], [-6.847, -0.84, 13.926], [-6.864, 1.853, 13.939], [-4.052, 4.543, 13.942], [-9.657, 1.858, 13.948], [-1.26, 4.546, 13.948], [-12.447, 1.86, 13.95], [-13.841, 0.499, 15.475], [-11.048, 0.499, 15.475], [-8.255, 0.498, 15.48], [-2.659, 3.188, 15.48], [-5.461, 0.499, 15.484], [-5.456, 3.19, 15.485], [-2.666, 0.501, 15.483], [-8.253, 3.191, 15.483], [-11.05, 3.193, 15.48], [-13.846, -2.187, 15.48], [-12.448, -0.842, 16.882], [-1.266, 1.848, 16.885], [-4.063, 1.846, 16.887], [-6.859, 1.846, 16.883], [-9.653, 1.847, 16.877], [-12.444, 1.846, 16.874], [-1.26, 4.536, 16.876], [-4.056, 4.536, 16.88], [-6.855, -0.843, 16.883], [-9.653, -0.843, 16.883], [-13.842, 0.503, 18.359], [-2.661, 3.193, 18.36], [-5.459, 3.193, 18.362], [-8.256, 3.192, 18.362], [-11.048, 3.191, 18.361], [-13.841, -2.19, 18.36], [-2.66, 0.5, 18.36], [-5.46, 0.5, 18.36], [-8.257, 0.502, 18.359], [-11.05, 0.503, 18.359], [-12.444, -0.843, 19.796], [-1.26, 1.846, 19.79], [-4.058, 1.846, 19.788], [-6.858, 1.846, 19.792], [-9.654, 1.847, 19.799], [-12.444, 1.847, 19.803], [-1.26, 4.536, 19.802], [-4.061, 4.536, 19.8], [-6.862, -0.844, 19.801], [-9.655, -0.843, 19.8], [-13.842, 0.5, 21.231], [-2.662, 3.188, 21.227], [-5.46, 3.188, 21.227], [-8.256, 3.19, 21.231], [-11.049, 3.192, 21.236], [-13.842, -2.187, 21.23], [-2.662, 0.503, 21.225], [-5.458, 0.503, 21.224], [-8.254, 0.503, 21.229], [-11.048, 0.502, 21.235]]}}, {"contact_face": "(100)", "contact_strains_percent": [-3.4, -4.4], "area_angstrom2": 58.5, "formula": "Al63Be39N63Pd40", "electron_barrier_eV": 3.1, "hole_barrier_eV": 2.51, "interface_energy_J_per_m2": 1.09, "rough_electron_barrier_at_the_opposite_face_eV": 2.56, "k_mesh": [6, 4, 1], "largest_force_eV_per_angstrom": 0.012, "relaxation_settled": true, "thickest_mixed_layer_angstrom": 0.0, "contact_atoms": 79, "contact_atoms_over_3.6_angstrom_from_the_semiconductors": 56, "structure_from_the_learned_potential": {"lattice_angstrom": [[0.0, 5.38, 0.0], [-10.871, -2.69, 0.0], [1.35, -0.857, 37.883]], "species": ["Be", "Be", "Be", "Be", "Be", "Be", "Be", "Be", "Pd", "Pd", "Pd", "Pd", "Pd", "Pd", "Pd", "Pd", "Be", "Be", "Be", "Be", "Be", "Be", "Be", "N", "N", "N", "N", "N", "N", "N", "Al", "Al", "Al", "Al", "Al", "Al", "Al", "N", "N", "N", "N", "N", "N", "N", "Al", "Al", "Al", "Al", "Al", "Al", "Al", "N", "N", "N", "N", "N", "N", "N", "Al", "Al", "Al", "Al", "Al", "Al", "Al", "N", "N", "N", "N", "N", "N", "N", "Al", "Al", "Al", "Al", "Al", "Al", "Al", "N", "N", "N", "N", "N", "N", "N", "Al", "Al", "Al", "Al", "Al", "Al", "Al", "N", "N", "N", "N", "N", "N", "N", "Al", "Al", "Al", "Al", "Al", "Al", "Al", "N", "N", "N", "N", "N", "N", "N", "Al", "Al", "Al", "Al", "Al", "Al", "Al", "N", "N", "N", "N", "N", "N", "N", "Al", "Al", "Al", "Al", "Al", "Al", "Al", "N", "N", "N", "N", "N", "N", "N", "Al", "Al", "Al", "Al", "Al", "Al", "Al", "Pd", "Pd", "Pd", "Pd", "Pd", "Pd", "Pd", "Pd", "Be", "Be", "Be", "Be", "Be", "Be", "Be", "Be", "Pd", "Pd", "Pd", "Pd", "Pd", "Pd", "Pd", "Pd", "Be", "Be", "Be", "Be", "Be", "Be", "Be", "Be", "Pd", "Pd", "Pd", "Pd", "Pd", "Pd", "Pd", "Pd", "Be", "Be", "Be", "Be", "Be", "Be", "Be", "Be", "Pd", "Pd", "Pd", "Pd", "Pd", "Pd", "Pd", "Pd"], "cartesian_positions_angstrom": [[-1.552, 2.704, -14.974], [-4.271, 2.71, -14.944], [-9.704, 0.02, -14.943], [-1.552, 0.021, -14.916], [-6.967, 2.713, -14.9], [-7.009, 0.023, -14.899], [-4.293, 0.021, -14.901], [-9.682, 2.711, -14.901], [-2.916, 4.031, -13.492], [-0.19, 4.031, -13.492], [-2.92, 1.382, -13.48], [-0.183, 1.382, -13.479], [-5.642, 1.38, -13.441], [-8.332, -1.31, -13.439], [-5.63, -1.332, -13.44], [-8.346, 1.358, -13.439], [-1.555, 2.696, -11.925], [-9.556, 0.01, -11.908], [-4.423, 2.7, -11.908], [-6.565, 0.021, -11.862], [-7.41, 2.71, -11.861], [-3.21, 0.002, -11.776], [-10.761, 2.691, -11.775], [-4.63, 2.69, -10.289], [-9.347, 0.0, -10.289], [-1.553, 2.692, -10.288], [-7.718, 2.688, -10.274], [-6.258, -0.002, -10.275], [-3.124, -0.002, -10.211], [-10.851, 2.688, -10.211], [-4.695, -0.904, -9.671], [-9.281, 1.785, -9.67], [-6.178, 1.786, -9.666], [-7.798, -0.903, -9.667], [-1.553, 4.472, -9.659], [-3.093, 1.801, -9.654], [-0.013, 1.801, -9.654], [-4.671, -0.9, -7.785], [-9.305, 1.79, -7.784], [-6.201, 1.79, -7.782], [-7.775, -0.9, -7.782], [-1.552, 4.479, -7.777], [-0.003, 1.797, -7.773], [-3.102, 1.797, -7.773], [-10.866, 2.688, -7.174], [-3.11, -0.002, -7.174], [-6.219, -0.003, -7.169], [-7.758, 2.687, -7.169], [-4.657, 2.69, -7.162], [-9.32, 0.0, -7.162], [-1.553, 2.69, -7.155], [-9.318, -0.0, -5.276], [-6.214, -0.001, -5.28], [-7.763, 2.689, -5.28], [-3.108, -0.002, -5.283], [-4.659, 2.689, -5.276], [0.002, -0.002, -5.283], [-1.553, 2.689, -5.271], [0.0, 1.791, -4.673], [-7.765, -0.898, -4.673], [-9.317, 1.793, -4.674], [-4.66, -0.897, -4.674], [-6.212, 1.792, -4.673], [-1.553, 4.484, -4.675], [-3.106, 1.791, -4.673], [0.0, 1.793, -2.781], [-7.765, -0.897, -2.781], [-9.318, 1.793, -2.781], [-4.659, -0.897, -2.781], [-6.212, 1.793, -2.781], [-1.553, 4.483, -2.781], [-3.106, 1.793, -2.781], [-9.318, 0.0, -2.193], [-6.212, 0.0, -2.193], [-7.765, 2.69, -2.193], [-3.106, 0.0, -2.193], [-4.659, 2.69, -2.193], [0.0, 0.0, -2.193], [-1.553, 2.69, -2.193], [-9.318, 0.0, -0.294], [-6.212, 0.0, -0.294], [-7.765, 2.69, -0.294], [-3.106, 0.0, -0.294], [-4.659, 2.69, -0.294], [0.0, 0.0, -0.294], [-1.553, 2.69, -0.294], [0.0, 1.793, 0.294], [-7.765, -0.897, 0.294], [-9.318, 1.793, 0.294], [-4.659, -0.897, 0.294], [-6.212, 1.793, 0.294], [-1.553, 4.483, 0.294], [-3.106, 1.793, 0.294], [0.0, 1.793, 2.193], [-7.765, -0.897, 2.193], [-9.318, 1.793, 2.193], [-4.659, -0.897, 2.193], [-6.212, 1.793, 2.193], [-1.553, 4.483, 2.193], [-3.106, 1.793, 2.193], [-9.318, 0.0, 2.781], [-6.212, 0.0, 2.781], [-7.765, 2.69, 2.781], [-3.106, 0.0, 2.781], [-4.659, 2.69, 2.781], [0.0, 0.0, 2.781], [-1.553, 2.69, 2.781], [-9.318, 0.0, 4.686], [-6.212, -0.0, 4.688], [-7.765, 2.69, 4.688], [-3.106, -0.0, 4.689], [-4.659, 2.69, 4.686], [-0.0, 0.0, 4.689], [-1.553, 2.691, 4.686], [-0.001, 1.795, 5.264], [-7.766, -0.896, 5.264], [-9.318, 1.793, 5.267], [-4.659, -0.897, 5.267], [-6.211, 1.794, 5.264], [-1.553, 4.482, 5.269], [-3.105, 1.795, 5.264], [-0.001, 1.796, 7.174], [-6.209, 1.796, 7.175], [-3.104, 1.796, 7.174], [-7.767, -0.895, 7.175], [-4.66, -0.896, 7.18], [-9.316, 1.794, 7.18], [-1.553, 4.482, 7.185], [-3.108, 0.007, 7.743], [-10.869, -2.683, 7.743], [-6.215, 0.003, 7.741], [-7.761, 2.692, 7.742], [-9.321, -0.001, 7.749], [-4.656, 2.688, 7.749], [-1.553, 2.686, 7.754], [-3.109, 0.005, 9.667], [-10.869, -2.685, 9.667], [-6.217, 0.0, 9.666], [-7.761, 2.69, 9.667], [-9.322, -0.006, 9.678], [-4.657, 2.684, 9.679], [-1.554, 2.682, 9.687], [-1.554, 4.492, 10.252], [-4.667, -0.89, 10.265], [-9.313, 1.799, 10.267], [-7.77, -0.896, 10.299], [-6.209, 1.793, 10.302], [-0.004, 1.787, 10.341], [-3.105, 1.787, 10.342], [-1.562, 0.558, 12.56], [-6.986, 3.217, 12.561], [-9.711, -2.146, 12.567], [-4.285, 0.546, 12.568], [-4.267, 3.229, 12.562], [-7.007, 0.528, 12.565], [-9.723, 0.538, 12.566], [-1.559, 3.238, 12.572], [-2.925, 4.555, 13.945], [-0.198, 4.555, 13.947], [-5.652, -0.834, 13.956], [-8.344, 1.858, 13.959], [-8.369, -0.83, 13.977], [-5.627, 1.862, 13.978], [-0.208, 1.867, 13.992], [-2.916, 1.868, 13.992], [-1.56, 0.507, 15.532], [-9.716, -2.184, 15.533], [-4.276, 0.506, 15.529], [-7.0, 3.196, 15.529], [-6.992, 0.506, 15.529], [-4.281, 3.199, 15.53], [-9.711, 0.509, 15.535], [-1.56, 3.2, 15.536], [-2.919, 4.545, 16.997], [-5.638, -0.836, 16.992], [-8.356, -0.835, 16.992], [-0.203, 1.855, 16.993], [-2.92, 1.855, 16.989], [-5.637, 1.855, 16.989], [-8.355, 1.854, 16.995], [-0.202, 4.545, 17.0], [-4.279, 0.509, 18.488], [-6.995, 0.508, 18.488], [-9.713, 0.507, 18.496], [-1.562, 3.197, 18.496], [-4.279, 3.198, 18.488], [-6.995, 3.198, 18.488], [-9.713, -2.181, 18.495], [-1.562, 0.51, 18.496], [-2.928, 4.543, 19.966], [-5.638, -0.836, 19.968], [-8.346, -0.836, 19.974], [-0.202, 1.852, 19.976], [-2.929, 1.853, 19.974], [-5.637, 1.854, 19.969], [-8.347, 1.853, 19.966], [-0.202, 4.543, 19.966], [-4.282, 0.505, 21.451], [-6.992, 0.509, 21.45], [-9.71, 0.508, 21.44], [-1.564, 3.198, 21.44], [-4.283, 3.199, 21.45], [-6.993, 3.195, 21.451], [-9.71, -2.187, 21.444], [-1.564, 0.502, 21.444]]}, "structure_relaxed_in_r2scan": {"lattice_angstrom": [[0.0, 5.38, 0.0], [-10.871, -2.69, 0.0], [1.347, -0.865, 37.79]], "species": ["Be", "Be", "Be", "Be", "Be", "Be", "Be", "Be", "Pd", "Pd", "Pd", "Pd", "Pd", "Pd", "Pd", "Pd", "Be", "Be", "Be", "Be", "Be", "Be", "Be", "N", "N", "N", "N", "N", "N", "N", "Al", "Al", "Al", "Al", "Al", "Al", "Al", "N", "N", "N", "N", "N", "N", "N", "Al", "Al", "Al", "Al", "Al", "Al", "Al", "N", "N", "N", "N", "N", "N", "N", "Al", "Al", "Al", "Al", "Al", "Al", "Al", "N", "N", "N", "N", "N", "N", "N", "Al", "Al", "Al", "Al", "Al", "Al", "Al", "N", "N", "N", "N", "N", "N", "N", "Al", "Al", "Al", "Al", "Al", "Al", "Al", "N", "N", "N", "N", "N", "N", "N", "Al", "Al", "Al", "Al", "Al", "Al", "Al", "N", "N", "N", "N", "N", "N", "N", "Al", "Al", "Al", "Al", "Al", "Al", "Al", "N", "N", "N", "N", "N", "N", "N", "Al", "Al", "Al", "Al", "Al", "Al", "Al", "N", "N", "N", "N", "N", "N", "N", "Al", "Al", "Al", "Al", "Al", "Al", "Al", "Pd", "Pd", "Pd", "Pd", "Pd", "Pd", "Pd", "Pd", "Be", "Be", "Be", "Be", "Be", "Be", "Be", "Be", "Pd", "Pd", "Pd", "Pd", "Pd", "Pd", "Pd", "Pd", "Be", "Be", "Be", "Be", "Be", "Be", "Be", "Be", "Pd", "Pd", "Pd", "Pd", "Pd", "Pd", "Pd", "Pd", "Be", "Be", "Be", "Be", "Be", "Be", "Be", "Be", "Pd", "Pd", "Pd", "Pd", "Pd", "Pd", "Pd", "Pd"], "cartesian_positions_angstrom": [[-1.549, 2.717, -14.911], [-4.268, 2.714, -14.895], [-9.702, 0.031, -14.897], [-1.552, 0.023, -14.862], [-6.967, 2.714, -14.863], [-7.004, 0.028, -14.864], [-4.294, 0.024, -14.857], [-9.678, 2.712, -14.858], [-2.917, 4.041, -13.474], [-0.188, 4.044, -13.475], [-2.916, 1.387, -13.473], [-0.18, 1.39, -13.474], [-5.638, 1.38, -13.44], [-8.332, -1.306, -13.44], [-5.631, -1.33, -13.437], [-8.342, 1.364, -13.439], [-1.552, 2.692, -11.906], [-9.526, 0.015, -11.889], [-4.449, 2.699, -11.887], [-6.527, 0.03, -11.841], [-7.447, 2.715, -11.841], [-3.24, 0.025, -11.768], [-10.741, 2.713, -11.767], [-4.63, 2.689, -10.264], [-9.346, -0.0, -10.266], [-1.553, 2.691, -10.27], [-7.72, 2.688, -10.246], [-6.257, -0.001, -10.246], [-3.129, 0.002, -10.196], [-10.849, 2.691, -10.196], [-4.696, -0.906, -9.667], [-9.281, 1.784, -9.668], [-6.179, 1.787, -9.662], [-7.798, -0.902, -9.662], [-1.554, 4.475, -9.667], [-3.093, 1.805, -9.653], [-0.012, 1.805, -9.653], [-4.672, -0.899, -7.766], [-9.306, 1.79, -7.766], [-6.201, 1.791, -7.763], [-7.776, -0.898, -7.763], [-1.553, 4.481, -7.766], [-0.004, 1.798, -7.757], [-3.102, 1.798, -7.756], [-10.867, 2.688, -7.18], [-3.11, -0.002, -7.18], [-6.219, -0.002, -7.171], [-7.758, 2.688, -7.171], [-4.656, 2.691, -7.165], [-9.321, 0.001, -7.165], [-1.553, 2.693, -7.161], [-9.318, 0.0, -5.269], [-6.214, -0.0, -5.272], [-7.763, 2.69, -5.273], [-3.107, -0.001, -5.277], [-4.658, 2.69, -5.269], [0.001, -0.001, -5.277], [-1.553, 2.69, -5.266], [-0.0, 1.792, -4.679], [-7.765, -0.897, -4.679], [-9.317, 1.794, -4.68], [-4.659, -0.896, -4.68], [-6.212, 1.793, -4.679], [-1.553, 4.485, -4.68], [-3.106, 1.792, -4.679], [0.0, 1.793, -2.781], [-7.765, -0.897, -2.781], [-9.318, 1.793, -2.781], [-4.659, -0.897, -2.781], [-6.212, 1.793, -2.781], [-1.553, 4.483, -2.781], [-3.106, 1.793, -2.781], [-9.318, 0.0, -2.193], [-6.212, 0.0, -2.193], [-7.765, 2.69, -2.193], [-3.106, 0.0, -2.193], [-4.659, 2.69, -2.193], [0.0, 0.0, -2.193], [-1.553, 2.69, -2.193], [-9.318, 0.0, -0.294], [-6.212, 0.0, -0.294], [-7.765, 2.69, -0.294], [-3.106, 0.0, -0.294], [-4.659, 2.69, -0.294], [0.0, 0.0, -0.294], [-1.553, 2.69, -0.294], [0.0, 1.793, 0.294], [-7.765, -0.897, 0.294], [-9.318, 1.793, 0.294], [-4.659, -0.897, 0.294], [-6.212, 1.793, 0.294], [-1.553, 4.483, 0.294], [-3.106, 1.793, 0.294], [0.0, 1.793, 2.193], [-7.765, -0.897, 2.193], [-9.318, 1.793, 2.193], [-4.659, -0.897, 2.193], [-6.212, 1.793, 2.193], [-1.553, 4.483, 2.193], [-3.106, 1.793, 2.193], [-9.318, 0.0, 2.781], [-6.212, 0.0, 2.781], [-7.765, 2.69, 2.781], [-3.106, 0.0, 2.781], [-4.659, 2.69, 2.781], [0.0, 0.0, 2.781], [-1.553, 2.69, 2.781], [-9.318, 0.001, 4.678], [-6.212, 0.001, 4.68], [-7.764, 2.691, 4.68], [-3.106, 0.001, 4.681], [-4.659, 2.691, 4.678], [0.0, 0.001, 4.681], [-1.553, 2.691, 4.677], [-0.0, 1.796, 5.272], [-7.766, -0.895, 5.273], [-9.316, 1.793, 5.273], [-4.66, -0.896, 5.273], [-6.21, 1.795, 5.273], [-1.553, 4.483, 5.273], [-3.106, 1.796, 5.271], [-0.001, 1.798, 7.169], [-6.208, 1.796, 7.171], [-3.104, 1.798, 7.169], [-7.767, -0.894, 7.172], [-4.661, -0.896, 7.173], [-9.315, 1.793, 7.173], [-1.552, 4.482, 7.173], [-3.107, 0.006, 7.755], [-10.869, -2.684, 7.756], [-6.215, 0.004, 7.764], [-7.761, 2.693, 7.764], [-9.32, 0.0, 7.771], [-4.656, 2.69, 7.77], [-1.553, 2.688, 7.772], [-3.105, 0.003, 9.649], [-10.869, -2.687, 9.65], [-6.212, -0.0, 9.664], [-7.762, 2.689, 9.664], [-9.319, -0.005, 9.679], [-4.656, 2.685, 9.678], [-1.553, 2.683, 9.682], [-1.552, 4.501, 10.268], [-4.656, -0.883, 10.283], [-9.318, 1.807, 10.285], [-7.765, -0.896, 10.316], [-6.209, 1.794, 10.32], [-0.002, 1.782, 10.342], [-3.104, 1.781, 10.344], [-1.563, 0.542, 12.573], [-6.99, 3.213, 12.585], [-9.71, -2.159, 12.582], [-4.286, 0.538, 12.581], [-4.274, 3.216, 12.569], [-7.004, 0.526, 12.585], [-9.718, 0.523, 12.57], [-1.56, 3.218, 12.56], [-2.924, 4.535, 13.926], [-0.203, 4.532, 13.928], [-5.642, -0.843, 13.95], [-8.351, 1.845, 13.954], [-8.362, -0.835, 13.972], [-5.632, 1.857, 13.975], [-0.206, 1.864, 13.98], [-2.916, 1.866, 13.98], [-1.561, 0.5, 15.518], [-9.716, -2.189, 15.523], [-4.277, 0.501, 15.522], [-7.0, 3.192, 15.526], [-6.996, 0.502, 15.529], [-4.282, 3.194, 15.522], [-9.717, 0.504, 15.527], [-1.564, 3.195, 15.522], [-2.92, 4.54, 16.96], [-5.639, -0.842, 16.958], [-8.361, -0.842, 16.958], [-0.208, 1.848, 16.956], [-2.92, 1.849, 16.953], [-5.635, 1.852, 16.956], [-8.354, 1.852, 16.961], [-0.203, 4.541, 16.963], [-4.282, 0.506, 18.464], [-6.997, 0.505, 18.464], [-9.714, 0.504, 18.468], [-1.562, 3.194, 18.468], [-4.278, 3.195, 18.466], [-6.996, 3.196, 18.467], [-9.716, -2.183, 18.468], [-1.565, 0.507, 18.467], [-2.926, 4.539, 19.933], [-5.638, -0.841, 19.936], [-8.352, -0.839, 19.94], [-0.203, 1.851, 19.941], [-2.925, 1.851, 19.939], [-5.637, 1.852, 19.935], [-8.352, 1.85, 19.93], [-0.205, 4.54, 19.929], [-4.281, 0.504, 21.404], [-6.994, 0.508, 21.402], [-9.713, 0.51, 21.397], [-1.564, 3.197, 21.399], [-4.282, 3.195, 21.405], [-6.997, 3.195, 21.405], [-9.714, -2.186, 21.4], [-1.564, 0.502, 21.4]]}}, {"contact_face": "(100)", "contact_strains_percent": [0.3, -6.4], "area_angstrom2": 66.8, "formula": "Al72Be44N72Pd45", "electron_barrier_eV": 3.03, "hole_barrier_eV": 2.58, "interface_energy_J_per_m2": 1.11, "rough_electron_barrier_at_the_opposite_face_eV": 2.43, "k_mesh": [4, 4, 1], "largest_force_eV_per_angstrom": 0.086, "relaxation_settled": true, "thickest_mixed_layer_angstrom": 0.0, "contact_atoms": 89, "contact_atoms_over_3.6_angstrom_from_the_semiconductors": 63, "structure_from_the_learned_potential": {"lattice_angstrom": [[-6.212, 0.0, 0.0], [3.106, -10.759, 0.0], [0.319, 1.177, 37.807]], "species": ["Be", "Be", "Be", "Be", "Be", "Be", "Be", "Be", "Be", "Pd", "Pd", "Pd", "Pd", "Pd", "Pd", "Pd", "Pd", "Pd", "Be", "Be", "Be", "Be", "Be", "Be", "Be", "Be", "N", "N", "N", "N", "N", "N", "N", "N", "Al", "Al", "Al", "Al", "Al", "Al", "Al", "Al", "N", "N", "N", "N", "N", "N", "N", "N", "Al", "Al", "Al", "Al", "Al", "Al", "Al", "Al", "N", "N", "N", "N", "N", "N", "N", "N", "Al", "Al", "Al", "Al", "Al", "Al", "Al", "Al", "N", "N", "N", "N", "N", "N", "N", "N", "Al", "Al", "Al", "Al", "Al", "Al", "Al", "Al", "N", "N", "N", "N", "N", "N", "N", "N", "Al", "Al", "Al", "Al", "Al", "Al", "Al", "Al", "N", "N", "N", "N", "N", "N", "N", "N", "Al", "Al", "Al", "Al", "Al", "Al", "Al", "Al", "N", "N", "N", "N", "N", "N", "N", "N", "Al", "Al", "Al", "Al", "Al", "Al", "Al", "Al", "N", "N", "N", "N", "N", "N", "N", "N", "Al", "Al", "Al", "Al", "Al", "Al", "Al", "Al", "N", "N", "N", "N", "N", "N", "N", "N", "Al", "Al", "Al", "Al", "Al", "Al", "Al", "Al", "Pd", "Pd", "Pd", "Pd", "Pd", "Pd", "Pd", "Pd", "Pd", "Be", "Be", "Be", "Be", "Be", "Be", "Be", "Be", "Be", "Pd", "Pd", "Pd", "Pd", "Pd", "Pd", "Pd", "Pd", "Pd", "Be", "Be", "Be", "Be", "Be", "Be", "Be", "Be", "Be", "Pd", "Pd", "Pd", "Pd", "Pd", "Pd", "Pd", "Pd", "Pd", "Be", "Be", "Be", "Be", "Be", "Be", "Be", "Be", "Be", "Pd", "Pd", "Pd", "Pd", "Pd", "Pd", "Pd", "Pd", "Pd"], "cartesian_positions_angstrom": [[-0.088, -10.656, -14.952], [-1.459, -8.262, -14.95], [-1.836, -2.286, -14.919], [-2.834, -5.876, -14.912], [-0.456, -4.662, -14.898], [2.324, -9.463, -14.904], [-5.608, -1.115, -14.896], [0.936, -7.048, -14.897], [-4.216, -3.506, -14.892], [-1.961, -10.059, -13.497], [0.4, -8.854, -13.483], [-3.352, -7.659, -13.478], [-1.313, -0.508, -13.47], [-3.696, -1.691, -13.467], [-0.979, -6.459, -13.457], [0.074, -2.908, -13.446], [1.468, -5.273, -13.443], [-2.338, -4.074, -13.428], [-0.028, -10.695, -11.925], [-1.54, -8.205, -11.926], [-1.654, -2.466, -11.895], [-3.021, -5.67, -11.898], [-0.155, -5.1, -11.851], [-4.552, -2.986, -11.838], [1.496, -7.982, -11.773], [-6.186, -0.069, -11.767], [-1.553, -8.091, -10.294], [-0.004, -10.755, -10.291], [-3.096, -5.421, -10.29], [-1.564, -2.659, -10.281], [-0.024, -5.339, -10.265], [-4.636, -2.731, -10.26], [1.54, -8.054, -10.208], [-6.202, -0.012, -10.204], [-1.544, -6.3, -9.677], [-3.078, -3.62, -9.676], [-4.634, -0.923, -9.67], [1.536, -6.246, -9.662], [-0.013, -8.975, -9.66], [-0.013, -3.555, -9.656], [-3.102, -8.96, -9.653], [-1.568, -0.883, -9.651], [-3.096, -3.598, -7.788], [-1.55, -6.284, -7.787], [-4.65, -0.907, -7.783], [1.547, -6.265, -7.78], [-0.004, -3.578, -7.776], [-0.005, -8.971, -7.776], [-3.104, -8.964, -7.773], [-1.559, -0.895, -7.77], [-6.207, -0.004, -7.173], [1.549, -8.066, -7.173], [-4.651, -2.698, -7.17], [-3.103, -5.386, -7.168], [-0.005, -5.375, -7.168], [-1.556, -2.688, -7.161], [-1.553, -8.071, -7.16], [-0.002, -10.76, -7.158], [-1.553, -8.07, -5.275], [-3.105, -5.382, -5.28], [-4.656, -2.693, -5.281], [1.552, -8.069, -5.282], [-0.002, -5.379, -5.28], [-1.554, -2.69, -5.276], [-3.107, -0.0, -5.273], [0.002, -0.002, -5.282], [-3.107, -8.968, -4.676], [1.552, -6.277, -4.675], [0.0, -3.587, -4.674], [0.0, -8.966, -4.673], [-1.553, -6.277, -4.672], [-3.106, -3.589, -4.673], [-4.659, -0.899, -4.673], [-1.552, -0.896, -4.674], [-3.106, -8.966, -2.781], [1.553, -6.276, -2.781], [0.0, -3.586, -2.781], [0.0, -8.966, -2.781], [-1.553, -6.276, -2.781], [-3.106, -3.586, -2.781], [-4.659, -0.897, -2.781], [-1.553, -0.897, -2.781], [-1.553, -8.069, -2.193], [-3.106, -5.38, -2.193], [-4.659, -2.69, -2.193], [1.553, -8.069, -2.193], [0.0, -5.38, -2.193], [-1.553, -2.69, -2.193], [-3.106, 0.0, -2.193], [0.0, 0.0, -2.193], [-1.553, -8.069, -0.294], [-3.106, -5.38, -0.294], [-4.659, -2.69, -0.294], [1.553, -8.069, -0.294], [0.0, -5.38, -0.294], [-1.553, -2.69, -0.294], [-3.106, 0.0, -0.294], [0.0, 0.0, -0.294], [-3.106, -8.966, 0.294], [1.553, -6.276, 0.294], [0.0, -3.586, 0.294], [0.0, -8.966, 0.294], [-1.553, -6.276, 0.294], [-3.106, -3.586, 0.294], [-4.659, -0.897, 0.294], [-1.553, -0.897, 0.294], [-3.106, -8.966, 2.193], [1.553, -6.276, 2.193], [0.0, -3.586, 2.193], [0.0, -8.966, 2.193], [-1.553, -6.276, 2.193], [-3.106, -3.586, 2.193], [-4.659, -0.897, 2.193], [-1.553, -0.897, 2.193], [-1.553, -8.069, 2.781], [-3.106, -5.38, 2.781], [-4.659, -2.69, 2.781], [1.553, -8.069, 2.781], [0.0, -5.38, 2.781], [-1.553, -2.69, 2.781], [-3.106, 0.0, 2.781], [0.0, 0.0, 2.781], [-1.553, -8.069, 4.688], [-3.106, -5.379, 4.689], [-4.659, -2.689, 4.689], [1.552, -8.069, 4.686], [-0.0, -5.379, 4.685], [-1.554, -2.69, 4.686], [-3.106, 0.0, 4.687], [-0.0, 0.0, 4.688], [-3.107, -8.965, 5.265], [1.551, -6.276, 5.264], [-0.002, -3.586, 5.264], [0.0, -8.966, 5.265], [-1.552, -6.275, 5.266], [-3.105, -3.585, 5.268], [-4.659, -0.895, 5.268], [-1.554, -0.897, 5.264], [-0.002, -3.585, 7.174], [1.551, -6.274, 7.174], [-1.554, -0.898, 7.175], [0.001, -8.966, 7.176], [-3.107, -8.963, 7.178], [-1.55, -6.275, 7.18], [-4.658, -0.893, 7.182], [-3.103, -3.583, 7.183], [-3.108, -5.381, 7.738], [-4.664, -2.69, 7.741], [-1.551, -8.07, 7.741], [3.1, -10.758, 7.743], [1.55, -8.065, 7.745], [-3.101, 0.001, 7.749], [0.002, -5.374, 7.751], [-1.548, -2.686, 7.755], [-3.108, -5.382, 9.662], [-4.665, -2.691, 9.664], [-1.552, -8.069, 9.668], [3.098, -10.758, 9.668], [1.55, -8.065, 9.672], [0.006, -10.757, 9.68], [0.006, -5.375, 9.682], [-1.545, -2.686, 9.688], [-3.114, -3.591, 10.25], [-4.67, -0.896, 10.254], [-1.557, -6.281, 10.27], [-3.115, -8.963, 10.277], [-0.002, -8.967, 10.305], [1.554, -6.272, 10.315], [-1.549, -0.896, 10.343], [0.006, -3.582, 10.345], [-1.691, -8.913, 12.55], [-3.413, -0.548, 12.553], [-3.084, -6.506, 12.557], [-4.477, -4.104, 12.556], [0.351, -1.706, 12.562], [-2.04, -2.927, 12.565], [-0.668, -5.302, 12.568], [0.708, -7.681, 12.572], [2.083, -10.07, 12.576], [-3.924, -2.307, 13.93], [-2.536, -4.708, 13.935], [-2.2, -10.666, 13.94], [-1.155, -7.106, 13.945], [-3.582, -8.267, 13.957], [0.219, -9.493, 13.961], [1.249, -5.88, 13.971], [-1.509, -1.117, 13.974], [-0.129, -3.498, 13.976], [-1.672, -8.877, 15.511], [-3.051, -6.485, 15.512], [-4.43, -4.094, 15.509], [-3.396, -0.512, 15.51], [0.401, -1.705, 15.511], [-2.014, -2.907, 15.51], [2.128, -10.077, 15.516], [-0.632, -5.301, 15.513], [0.748, -7.69, 15.517], [-2.534, -4.697, 16.965], [-0.119, -3.502, 16.957], [-3.913, -2.304, 16.964], [-1.154, -7.09, 16.966], [1.264, -5.892, 16.96], [0.225, -9.481, 16.963], [-3.567, -8.282, 16.965], [-1.5, -1.112, 16.959], [-2.186, -10.672, 16.965], [-0.635, -5.294, 18.45], [-4.431, -4.099, 18.447], [-2.015, -2.903, 18.449], [0.746, -7.686, 18.454], [-3.05, -6.489, 18.454], [2.126, -10.078, 18.453], [-1.67, -8.881, 18.456], [0.4, -1.71, 18.448], [-3.396, -0.513, 18.452], [-2.536, -4.694, 19.92], [-0.113, -3.499, 19.917], [-3.917, -2.31, 19.916], [-1.153, -7.085, 19.926], [1.266, -5.887, 19.917], [0.231, -9.482, 19.926], [-3.567, -8.284, 19.919], [-1.494, -1.114, 19.922], [-2.19, -10.681, 19.917], [-0.63, -5.287, 21.382], [-4.428, -4.098, 21.39], [-2.015, -2.907, 21.388], [0.749, -7.679, 21.381], [-3.046, -6.49, 21.387], [2.125, -10.079, 21.387], [-1.669, -8.89, 21.381], [0.399, -1.711, 21.391], [-3.398, -0.525, 21.382]]}, "structure_relaxed_in_r2scan": {"lattice_angstrom": [[-6.212, 0.0, 0.0], [3.106, -10.759, 0.0], [0.304, 1.177, 37.706]], "species": ["Be", "Be", "Be", "Be", "Be", "Be", "Be", "Be", "Be", "Pd", "Pd", "Pd", "Pd", "Pd", "Pd", "Pd", "Pd", "Pd", "Be", "Be", "Be", "Be", "Be", "Be", "Be", "Be", "N", "N", "N", "N", "N", "N", "N", "N", "Al", "Al", "Al", "Al", "Al", "Al", "Al", "Al", "N", "N", "N", "N", "N", "N", "N", "N", "Al", "Al", "Al", "Al", "Al", "Al", "Al", "Al", "N", "N", "N", "N", "N", "N", "N", "N", "Al", "Al", "Al", "Al", "Al", "Al", "Al", "Al", "N", "N", "N", "N", "N", "N", "N", "N", "Al", "Al", "Al", "Al", "Al", "Al", "Al", "Al", "N", "N", "N", "N", "N", "N", "N", "N", "Al", "Al", "Al", "Al", "Al", "Al", "Al", "Al", "N", "N", "N", "N", "N", "N", "N", "N", "Al", "Al", "Al", "Al", "Al", "Al", "Al", "Al", "N", "N", "N", "N", "N", "N", "N", "N", "Al", "Al", "Al", "Al", "Al", "Al", "Al", "Al", "N", "N", "N", "N", "N", "N", "N", "N", "Al", "Al", "Al", "Al", "Al", "Al", "Al", "Al", "N", "N", "N", "N", "N", "N", "N", "N", "Al", "Al", "Al", "Al", "Al", "Al", "Al", "Al", "Pd", "Pd", "Pd", "Pd", "Pd", "Pd", "Pd", "Pd", "Pd", "Be", "Be", "Be", "Be", "Be", "Be", "Be", "Be", "Be", "Pd", "Pd", "Pd", "Pd", "Pd", "Pd", "Pd", "Pd", "Pd", "Be", "Be", "Be", "Be", "Be", "Be", "Be", "Be", "Be", "Pd", "Pd", "Pd", "Pd", "Pd", "Pd", "Pd", "Pd", "Pd", "Be", "Be", "Be", "Be", "Be", "Be", "Be", "Be", "Be", "Pd", "Pd", "Pd", "Pd", "Pd", "Pd", "Pd", "Pd", "Pd"], "cartesian_positions_angstrom": [[-0.09, -10.657, -14.902], [-1.466, -8.263, -14.896], [-1.829, -2.289, -14.886], [-2.837, -5.876, -14.872], [-0.456, -4.663, -14.864], [2.323, -9.462, -14.855], [-5.603, -1.116, -14.853], [0.931, -7.049, -14.856], [-4.214, -3.507, -14.854], [-1.967, -10.062, -13.486], [0.403, -8.858, -13.478], [-3.354, -7.658, -13.47], [-1.314, -0.512, -13.47], [-3.698, -1.695, -13.468], [-0.975, -6.458, -13.456], [0.075, -2.908, -13.446], [1.468, -5.274, -13.442], [-2.337, -4.074, -13.432], [-0.024, -10.699, -11.907], [-1.523, -8.183, -11.908], [-1.65, -2.481, -11.879], [-3.02, -5.636, -11.879], [-0.15, -5.118, -11.837], [-4.558, -2.964, -11.826], [1.471, -7.953, -11.771], [-6.197, -0.079, -11.762], [-1.551, -8.087, -10.278], [-0.003, -10.751, -10.275], [-3.093, -5.416, -10.269], [-1.564, -2.656, -10.262], [-0.024, -5.336, -10.245], [-4.636, -2.729, -10.241], [1.536, -8.046, -10.2], [-6.205, -0.011, -10.194], [-1.545, -6.298, -9.673], [-3.077, -3.617, -9.672], [-4.633, -0.92, -9.67], [1.538, -6.24, -9.66], [-0.014, -8.974, -9.66], [-0.014, -3.553, -9.654], [-3.103, -8.956, -9.661], [-1.572, -0.883, -9.65], [-3.096, -3.597, -7.772], [-1.55, -6.284, -7.772], [-4.651, -0.905, -7.771], [1.547, -6.264, -7.766], [-0.005, -3.576, -7.761], [-0.006, -8.97, -7.764], [-3.106, -8.962, -7.766], [-1.56, -0.893, -7.758], [-6.208, -0.001, -7.178], [1.549, -8.065, -7.177], [-4.652, -2.695, -7.173], [-3.103, -5.385, -7.17], [-0.006, -5.373, -7.171], [-1.556, -2.685, -7.164], [-1.554, -8.071, -7.164], [-0.003, -10.758, -7.161], [-1.554, -8.068, -5.27], [-3.105, -5.38, -5.274], [-4.656, -2.691, -5.276], [1.552, -8.067, -5.277], [-0.002, -5.377, -5.274], [-1.554, -2.688, -5.27], [-3.107, 0.002, -5.268], [0.002, 0.0, -5.278], [-3.107, -8.966, -4.68], [1.552, -6.275, -4.679], [0.0, -3.585, -4.678], [0.0, -8.964, -4.677], [-1.553, -6.276, -4.676], [-3.106, -3.588, -4.677], [-4.659, -0.898, -4.678], [-1.552, -0.895, -4.678], [-3.106, -8.966, -2.781], [1.553, -6.276, -2.781], [0.0, -3.586, -2.781], [0.0, -8.966, -2.781], [-1.553, -6.276, -2.781], [-3.106, -3.586, -2.781], [-4.659, -0.897, -2.781], [-1.553, -0.897, -2.781], [-1.553, -8.069, -2.193], [-3.106, -5.38, -2.193], [-4.659, -2.69, -2.193], [1.553, -8.069, -2.193], [0.0, -5.38, -2.193], [-1.553, -2.69, -2.193], [-3.106, 0.0, -2.193], [0.0, 0.0, -2.193], [-1.553, -8.069, -0.294], [-3.106, -5.38, -0.294], [-4.659, -2.69, -0.294], [1.553, -8.069, -0.294], [0.0, -5.38, -0.294], [-1.553, -2.69, -0.294], [-3.106, 0.0, -0.294], [0.0, 0.0, -0.294], [-3.106, -8.966, 0.294], [1.553, -6.276, 0.294], [0.0, -3.586, 0.294], [0.0, -8.966, 0.294], [-1.553, -6.276, 0.294], [-3.106, -3.586, 0.294], [-4.659, -0.897, 0.294], [-1.553, -0.897, 0.294], [-3.106, -8.966, 2.193], [1.553, -6.276, 2.193], [0.0, -3.586, 2.193], [0.0, -8.966, 2.193], [-1.553, -6.276, 2.193], [-3.106, -3.586, 2.193], [-4.659, -0.897, 2.193], [-1.553, -0.897, 2.193], [-1.553, -8.069, 2.781], [-3.106, -5.38, 2.781], [-4.659, -2.69, 2.781], [1.553, -8.069, 2.781], [0.0, -5.38, 2.781], [-1.553, -2.69, 2.781], [-3.106, 0.0, 2.781], [0.0, 0.0, 2.781], [-1.55, -8.068, 4.682], [-3.103, -5.378, 4.683], [-4.656, -2.689, 4.683], [1.555, -8.068, 4.68], [0.002, -5.378, 4.68], [-1.55, -2.689, 4.679], [-3.103, 0.001, 4.68], [0.002, 0.001, 4.682], [-3.104, -8.964, 5.273], [1.554, -6.276, 5.272], [0.001, -3.586, 5.272], [0.004, -8.966, 5.274], [-1.548, -6.276, 5.274], [-3.102, -3.585, 5.274], [-4.655, -0.895, 5.273], [-1.551, -0.897, 5.273], [0.002, -3.587, 7.172], [1.554, -6.275, 7.172], [-1.548, -0.898, 7.173], [0.007, -8.967, 7.175], [-3.102, -8.963, 7.173], [-1.545, -6.277, 7.176], [-4.652, -0.894, 7.175], [-3.098, -3.585, 7.176], [-3.103, -5.382, 7.757], [-4.658, -2.69, 7.755], [-1.546, -8.071, 7.763], [3.108, -10.757, 7.761], [1.557, -8.065, 7.768], [-3.097, 0.0, 7.769], [0.006, -5.375, 7.773], [-1.544, -2.687, 7.773], [-3.1, -5.377, 9.656], [-4.654, -2.687, 9.652], [-1.542, -8.066, 9.667], [3.114, -10.756, 9.66], [1.564, -8.064, 9.674], [0.014, -10.754, 9.679], [0.013, -5.373, 9.684], [-1.538, -2.684, 9.685], [-3.114, -3.592, 10.268], [-4.663, -0.902, 10.273], [-1.556, -6.279, 10.286], [-3.102, -8.966, 10.298], [0.008, -8.965, 10.317], [1.564, -6.27, 10.329], [-1.536, -0.891, 10.342], [0.018, -3.577, 10.347], [-1.694, -8.905, 12.577], [-3.41, -0.536, 12.567], [-3.089, -6.513, 12.579], [-4.478, -4.116, 12.575], [0.355, -1.715, 12.58], [-2.032, -2.927, 12.566], [-0.662, -5.317, 12.584], [0.71, -7.698, 12.6], [2.086, -10.08, 12.595], [-3.914, -2.306, 13.912], [-2.542, -4.703, 13.92], [-2.186, -10.672, 13.933], [-1.17, -7.099, 13.949], [-3.572, -8.283, 13.961], [0.206, -9.493, 13.97], [1.25, -5.898, 13.974], [-1.521, -1.124, 13.973], [-0.138, -3.512, 13.974], [-1.684, -8.88, 15.523], [-3.062, -6.488, 15.519], [-4.441, -4.098, 15.508], [-3.409, -0.514, 15.514], [0.39, -1.71, 15.506], [-2.028, -2.909, 15.508], [2.116, -10.082, 15.516], [-0.646, -5.302, 15.514], [0.735, -7.693, 15.52], [-2.54, -4.699, 16.929], [-0.133, -3.505, 16.922], [-3.926, -2.307, 16.925], [-1.156, -7.094, 16.936], [1.243, -5.892, 16.928], [0.222, -9.489, 16.935], [-3.589, -8.282, 16.933], [-1.508, -1.12, 16.926], [-2.204, -10.675, 16.93], [-0.648, -5.296, 18.428], [-4.443, -4.101, 18.419], [-2.029, -2.907, 18.426], [0.732, -7.688, 18.432], [-3.063, -6.492, 18.427], [2.112, -10.082, 18.429], [-1.684, -8.885, 18.431], [0.387, -1.713, 18.42], [-3.41, -0.518, 18.427], [-2.548, -4.7, 19.882], [-0.13, -3.501, 19.879], [-3.927, -2.312, 19.879], [-1.166, -7.09, 19.887], [1.248, -5.889, 19.88], [0.218, -9.484, 19.887], [-3.583, -8.283, 19.882], [-1.508, -1.115, 19.883], [-2.201, -10.68, 19.88], [-0.647, -5.291, 21.328], [-4.444, -4.101, 21.332], [-2.031, -2.905, 21.332], [0.734, -7.684, 21.329], [-3.064, -6.491, 21.332], [2.115, -10.081, 21.333], [-1.686, -8.885, 21.327], [0.389, -1.714, 21.332], [-3.412, -0.518, 21.325]]}}], "notes_on_the_results": {"notes": ["the search could add or remove atoms at the chemical potentials given, as if from a reservoir, and the interface energy includes what that gained; had the two crystals been their only source, with pure elements left over, the same cells would give 1.18 J/m², or less if those elements reacted in turn"]}, "run_times": ["structure search with the learned potential PET-MAD, 7 runs (108 to 261 atoms): 714 to 1,540 s each on 16 vCPUs (AMD EPYC, Intel Xeon).", "r²SCAN relaxation in our DFT code, 3 runs (205 to 261 atoms): 467 to 1,623 s each on 16 vCPUs (AMD EPYC, Intel Xeon).", "r²SCAN single point in our DFT code (261 atoms): 1,055 s on 16 vCPUs (AMD EPYC).", "r²SCAN single point in our DFT code, 2 runs (205 to 233 atoms): 314 to 344 s each on 16 vCPUs (AMD EPYC, Intel Xeon)."]}